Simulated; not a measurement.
{"formula": "InTaO4", "space_group": "P2/c", "property": "lattice thermal conductivity", "of": {"temperature_K": 600}, "method": {"name": "the phonons' Boltzmann equation with three-phonon, four-phonon and isotope scattering, and wave-like tunnelling between branches, on forces from r²SCAN", "program": "The DFT code, phono3py 4.13 and FourPhonon 1.3, with our own scripts for the force constants", "known_error": "In our test of r²SCAN near 300 K on 44 crystals that are bonded in three dimensions, it lay typically 13% above single crystals' measured values and 50% above polycrystals', and one in ten was off by a factor of 2."}, "notes": ["The conductivity is a mean over directions, for the perfect lattice as it is at 0 K, whether or not that survives to this temperature.", "The force constants were fitted to the forces in 118 randomly displaced supercells, with Born charges found by perturbation theory with r²SCAN.", "The strongest bonds set the cubic forces' share, which says little of a loosely held atom.", "The carriers' medians are weighted by the heat that each mode carries, and that of the free path needn't be the product of the other two. These medians follow whichever modes still carry the heat, so more scattering can raise them.", "Branches are counted from the lowest at each wavevector.", "The phonons' mesh has 729 wavevectors, and a listed mode's share of the heat is that of all its equivalent wavevectors together. The modes nearest Γ also stand for the longer waves that the mesh misses, so their shares, and those of the lowest frequencies, depend on the mesh.", "Tunnelling between branches is in the conductivity, and is left out of the shares of the heat and of the medians. Tunnelling isn't calculated again for any figure in grains, with one isotope or without four-phonon scattering.", "The grains' walls are taken to scatter every phonon.", "Wavevectors q are in the reciprocal axes of the conventional cell.", "The values leave out spin–orbit coupling.", "The remaining notes are on the crystal's structure and ground state.", "In a wide-gap oxide of Ti, V, Nb, Ta, Mo or W, the gap in r²SCAN is typically 0 to 15% below the measured edge of absorption, by our tests."], "structure": {"cell": {"a": 4.843, "b": 5.799, "c": 5.168, "beta": 91.31}, "sites": [["In", "2e", 0, 0.1772, 0.25], ["Ta", "2f", 0.5, 0.6733, 0.25], ["O", "4g", 0.2404, 0.1202, 0.5994], ["O", "4g", 0.2856, 0.3969, 0.0633]], "relaxed_in": "r²SCAN", "starting_structure": "a measured one from the Crystallography Open Database"}, "values": {"conductivity_W_per_m_K": 6.1, "conductivity_by_axis_W_per_m_K": {"a": 6.1, "b": 4.6, "c": 7.5}, "isotopically_pure_conductivity_W_per_m_K": 6.1, "conductivity_in_100_nm_grains_W_per_m_K": 4.5, "lattice_thermal_diffusivity_mm2_per_s": 1.9, "isochoric_heat_capacity_MJ_per_m3_K": 3.16, "heat_carriers": {"median_free_path_nm": 20, "median_speed_km_per_s": 2.7, "median_lifetime_ps": 6.9, "percent_of_heat_capacity_that_carries_half_the_heat": 1.2}, "frequency_below_which_heat_is_carried_cm-1": {"50%": 69, "90%": 247}, "percent_of_heat_by_frequency_cm-1": {"0 to 50": 34, "50 to 100": 34, "100 to 150": 13, "150 to 200": 6, "200 to 250": 3, "250 to 300": 3, "300 to 350": 1, "350 to 400": 1, "over 400": 4}, "percent_of_heat_by_branch": {"1": 24, "2": 23, "3": 22, "4": 4, "5": 3, "6": 3, "7 to 36": 21}, "modes_that_carry_the_most_heat": [{"branch": 3, "at": "q = (0, 0, 1/9)", "equivalent_wavevectors": 2, "frequency_cm-1": 44, "speed_km_per_s": 6.0, "lifetime_ps": 32, "percent_of_heat": 3.0}, {"branch": 3, "at": "q = (1/9, 0, 0)", "equivalent_wavevectors": 2, "frequency_cm-1": 44, "speed_km_per_s": 5.6, "lifetime_ps": 30, "percent_of_heat": 2.8}, {"branch": 3, "at": "q = (0, 1/9, 0)", "equivalent_wavevectors": 2, "frequency_cm-1": 36, "speed_km_per_s": 5.5, "lifetime_ps": 37, "percent_of_heat": 2.5}, {"branch": 2, "at": "q = (0, 0, 1/9)", "equivalent_wavevectors": 2, "frequency_cm-1": 25, "speed_km_per_s": 3.5, "lifetime_ps": 66, "percent_of_heat": 2.1}, {"branch": 3, "at": "q = (0, 1/9, 1/9)", "equivalent_wavevectors": 4, "frequency_cm-1": 55, "speed_km_per_s": 5.4, "lifetime_ps": 16, "percent_of_heat": 2.0}, {"branch": 1, "at": "q = (1/9, 1/9, 0)", "equivalent_wavevectors": 4, "frequency_cm-1": 26, "speed_km_per_s": 2.5, "lifetime_ps": 67, "percent_of_heat": 1.9}, {"branch": 2, "at": "q = (1/9, 0, 0)", "equivalent_wavevectors": 2, "frequency_cm-1": 26, "speed_km_per_s": 3.3, "lifetime_ps": 59, "percent_of_heat": 1.9}, {"branch": 2, "at": "q = (1/9, 1/9, 0)", "equivalent_wavevectors": 4, "frequency_cm-1": 32, "speed_km_per_s": 3.3, "lifetime_ps": 34, "percent_of_heat": 1.7}], "heat_capacity_weighted_anharmonic_linewidth_percent_of_frequency": 3.3, "cubic_forces_at_classical_thermal_displacements_percent_of_harmonic": 20, "four_phonon_percent_of_heat_carrying_phonons_scattering": 8, "tunnelling_percent_of_conductivity": 9}, "ground_state": {"method": "r²SCAN", "program": "dft", "energy_above_hull_meV_per_atom": 0, "magnetic_order": "none"}, "notes_on_the_results": {"notes": ["The conductivity would be 8% higher without four-phonon scattering, and unchanged in the relaxation-time approximation.", "Our own correction for the longest sound waves, which phono3py's mesh samples poorly, gives 12% of the conductivity.", "A separate calculation of its harmonic spectrum, by frozen waves, found no imaginary mode at its own wavevectors."]}, "run_times": {"this_property": ["Drawing of randomly displaced supercells: 2 s on 4 vCPUs (Intel Xeon).", "r²SCAN single point, 36 runs: from 8 s (48 atoms, 12 k-points) to 46 s (60 atoms, 9 k-points) on 16 vCPUs, summing to 8.2 min.", "r²SCAN single point, 86 runs: from 9 s (36 atoms, 2×2×2 k-mesh) to 67 s (60 atoms, 6 k-points) on 4 vCPUs, summing to 32 min.", "r²SCAN DFPT permittivity and Born charges with their ground state (12 atoms, 72 k-points, 288-point k-mesh for the field's response in a reduced basis): 87 s on 16 vCPUs (Intel Xeon).", "phono3py and FourPhonon, phonon Boltzmann transport with three-phonon scattering and randomly sampled four-phonon processes, after a fit of force constants to given forces (12 atoms, 729 three-phonon q-points): 6.7 min on 16 vCPUs (Intel Xeon).", "Together these used 6.5 vCPU-hours."]}}